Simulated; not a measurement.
{"material": "amorphous Ga₀.₅Mg₀.₅O₀.₉₁N₀.₂₃ on 4H-SiC", "family": "amorphous insulators on GaN and silicon carbide", "design": {"channel": "4H-SiC", "host": "Ga", "guest": "Mg", "share": 0.5, "nitrogen": 0.2}, "what": "one periodic stack of amorphous Ga₀.₅Mg₀.₅O₀.₉₁N₀.₂₃ and 4H-SiC(0001), with two interfaces", "formula": "Ga29Mg29C120H24N15O62Si120", "method": "Quenched from the melt with the learned potential PET-MAD, and partly relaxed in r²SCAN with the channel's inner planes held. The barriers use this stack's line-up, HSE06 edges for the channel, and dielectric-dependent PBE0 edges for the vibrating glass. The channel is two mirrored halves, whose backs are capped with hydrogen and face each other across a gap.", "check_against_measurements": {"summary": "Barriers for holes were compared with 18 photoemission values from three groups, mostly of simple oxides on GaN. A change of insulator within one group's values was 0.63 eV off, against 1.03 eV for predicting no change, but among the metal oxides alone it was hardly better than predicting no change. Barriers for electrons failed the same check (1.6 eV off, no better than no change), and oxynitrides, the interface's own dipole and the other properties are unchecked.", "properties": {"barrier for holes": {"bar": "missed, with an error in a change of 0.63 eV, where 0.5 was allowed and predicting no change gives 1.03", "least_change_taken_as_resolved": "0.65 eV"}}, "failed": {"barrier for electrons": "an error in a change of 1.63 eV, against a bar of 0.50 and 1.60 for predicting no change"}}, "known_limit": "Against 12 measured cases on GaN and SiC, ten of this method's conduction edges were within about 0.8 eV, as often high as low. MgO's was about 3 eV too low, and that of an oxide of Al and Ti 1.5 eV too high. So a change in the barrier for electrons between insulators was no better than predicting none.", "caveats": ["By our own rule, a cell is partly crystallised if its cations' strongest Bragg peak is over half a perfect crystal's. Glassy ones have 0.15 to 0.4 of it, and some lie between.", "The hybrid's gaps of these glasses can miss those of real films by about 2 eV either way. Silica's is 9.9 eV against a measured 8.9 (Afanas'ev and Stesmans, 2000), and MgO's barriers on GaN are 2.3 eV for holes and 0.1 for electrons, against a measured 1.2 and 2.8 (Supardan and colleagues, 2019)."], "why_null": "On GaN, this method put the conduction edge about 3 eV too low for MgO, and 1.5 eV too high for an oxide of Al and Ti, so it gives no barrier for electrons for insulators like those.", "quench_ps": 13.8, "partly_crystallised": false, "strongest_bragg_peak_of_the_cations": 0.27, "barriers_ev": {"electrons": null, "holes": 1.635}, "r2scan_gap_at_one_k_point_ev": 1.502, "largest_force_left_ev_angstrom": 0.071, "structure_from_learned_potential": {"lattice_angstrom": [[9.228, 5.328, 0.0], [-9.228, 5.328, 0.0], [0.0, 0.0, 46.01]], "sites_fractional": [["Si", 0.0017, 0.5051, 0.5969], ["Si", 0.1666, 0.8384, 0.5975], ["Si", 0.0016, 0.0058, 0.5966], ["Si", 0.1677, 0.3381, 0.5961], ["Si", 0.3362, 0.6738, 0.5952], ["Si", 0.3302, 0.1661, 0.5974], ["Si", 0.5025, 0.5049, 0.5947], ["Si", 0.6694, 0.8365, 0.5938], ["Si", 0.4991, 0.0037, 0.5958], ["Si", 0.6701, 0.3374, 0.5969], ["Si", 0.8311, 0.6693, 0.5978], ["Si", 0.8359, 0.1709, 0.5969], ["C", 0.1677, 0.6713, 0.5828], ["C", 0.3328, 0.0011, 0.5822], ["C", 0.1663, 0.1708, 0.5822], ["C", 0.3346, 0.5048, 0.5822], ["C", 0.5022, 0.8384, 0.5817], ["C", 0.5013, 0.3356, 0.5828], ["C", 0.668, 0.6697, 0.5813], ["C", 0.8355, 0.0049, 0.5823], ["C", 0.6682, 0.1695, 0.5831], ["C", 0.8352, 0.5041, 0.5828], ["C", 0.9999, 0.8369, 0.5833], ["C", 0.0006, 0.3376, 0.5827], ["Si", 0.1665, 0.6676, 0.5413], ["Si", 0.3328, 0.9999, 0.5413], ["Si", 0.1665, 0.1672, 0.5413], ["Si", 0.3333, 0.5005, 0.5409], ["Si", 0.5001, 0.8342, 0.5407], ["Si", 0.5002, 0.3335, 0.5415], ["Si", 0.6673, 0.6669, 0.5406], ["Si", 0.8342, 0.0013, 0.541], ["Si", 0.6669, 0.1673, 0.5414], ["Si", 0.8336, 0.5008, 0.5416], ["Si", 0.0001, 0.834, 0.5417], ["Si", 0.9998, 0.3339, 0.5413], ["C", 0.1667, 0.5, 0.5273], ["C", 0.3333, 0.8333, 0.5273], ["C", 0.1667, 1.0, 0.5273], ["C", 0.3333, 0.3333, 0.5273], ["C", 0.5, 0.6667, 0.5273], ["C", 0.5, 0.1667, 0.5273], ["C", 0.6667, 0.5, 0.5273], ["C", 0.8333, 0.8333, 0.5273], ["C", 0.6667, 1.0, 0.5273], ["C", 0.8333, 0.3333, 0.5273], ["C", 0.0, 0.6667, 0.5273], ["C", 0.0, 0.1667, 0.5273], ["Si", 0.1667, 0.5, 0.4862], ["Si", 0.3333, 0.8333, 0.4862], ["Si", 0.1667, 1.0, 0.4862], ["Si", 0.3333, 0.3333, 0.4862], ["Si", 0.5, 0.6667, 0.4862], ["Si", 0.5, 0.1667, 0.4862], ["Si", 0.6667, 0.5, 0.4862], ["Si", 0.8333, 0.8333, 0.4862], ["Si", 0.6667, 1.0, 0.4862], ["Si", 0.8333, 0.3333, 0.4862], ["Si", 0.0, 0.6667, 0.4862], ["Si", 0.0, 0.1667, 0.4862], ["C", 0.1667, 0.6667, 0.4725], ["C", 0.3333, 0.0, 0.4725], ["C", 0.1667, 0.1667, 0.4725], ["C", 0.3333, 0.5, 0.4725], ["C", 0.5, 0.8333, 0.4725], ["C", 0.5, 0.3333, 0.4725], ["C", 0.6667, 0.6667, 0.4725], ["C", 0.8333, 0.0, 0.4725], ["C", 0.6667, 0.1667, 0.4725], ["C", 0.8333, 0.5, 0.4725], ["C", 0.0, 0.8333, 0.4725], ["C", 0.0, 0.3333, 0.4725], ["Si", 0.1667, 0.6667, 0.4314], ["Si", 0.3333, 0.0, 0.4314], ["Si", 0.1667, 0.1667, 0.4314], ["Si", 0.3333, 0.5, 0.4314], ["Si", 0.5, 0.8333, 0.4314], ["Si", 0.5, 0.3333, 0.4314], ["Si", 0.6667, 0.6667, 0.4314], ["Si", 0.8333, 0.0, 0.4314], ["Si", 0.6667, 0.1667, 0.4314], ["Si", 0.8333, 0.5, 0.4314], ["Si", 0.0, 0.8333, 0.4314], ["Si", 0.0, 0.3333, 0.4314], ["C", 1.0, 0.5, 0.4179], ["C", 0.1667, 0.8333, 0.4179], ["C", 0.0, 0.0, 0.4179], ["C", 0.1667, 0.3333, 0.4179], ["C", 0.3333, 0.6667, 0.4179], ["C", 0.3333, 0.1667, 0.4179], ["C", 0.5, 0.5, 0.4179], ["C", 0.6667, 0.8333, 0.4179], ["C", 0.5, 1.0, 0.4179], ["C", 0.6667, 0.3333, 0.4179], ["C", 0.8333, 0.6667, 0.4179], ["C", 0.8333, 0.1667, 0.4179], ["Si", 1.0, 0.5, 0.3767], ["Si", 0.1667, 0.8333, 0.3767], ["Si", 0.0, 0.0, 0.3767], ["Si", 0.1667, 0.3333, 0.3767], ["Si", 0.3333, 0.6667, 0.3767], ["Si", 0.3333, 0.1667, 0.3767], ["Si", 0.5, 0.5, 0.3767], ["Si", 0.6667, 0.8333, 0.3767], ["Si", 0.5, 1.0, 0.3767], ["Si", 0.6667, 0.3333, 0.3767], ["Si", 0.8333, 0.6667, 0.3767], ["Si", 0.8333, 0.1667, 0.3767], ["C", 0.1667, 0.6667, 0.363], ["C", 0.3333, 0.0, 0.363], ["C", 0.1667, 0.1667, 0.363], ["C", 0.3333, 0.5, 0.363], ["C", 0.5, 0.8333, 0.363], ["C", 0.5, 0.3333, 0.363], ["C", 0.6667, 0.6667, 0.363], ["C", 0.8333, 0.0, 0.363], ["C", 0.6667, 0.1667, 0.363], ["C", 0.8333, 0.5, 0.363], ["C", 0.0, 0.8333, 0.363], ["C", 0.0, 0.3333, 0.363], ["H", 0.1667, 0.6667, 0.3398], ["H", 0.3333, 0.0, 0.3398], ["H", 0.1667, 0.1667, 0.3398], ["H", 0.3333, 0.5, 0.3398], ["H", 0.5, 0.8333, 0.3398], ["H", 0.5, 0.3333, 0.3398], ["H", 0.6667, 0.6667, 0.3398], ["H", 0.8333, 0.0, 0.3398], ["H", 0.6667, 0.1667, 0.3398], ["H", 0.8333, 0.5, 0.3398], ["H", 0.0, 0.8333, 0.3398], ["H", 0.0, 0.3333, 0.3398], ["Si", 0.0039, 0.4985, 0.001], ["Si", 0.166, 0.8309, 0.0025], ["Si", 0.9994, 0.9981, 0.9992], ["Si", 0.1672, 0.3325, 0.0018], ["Si", 0.3349, 0.6616, 0.0001], ["Si", 0.3299, 0.1615, 0.9997], ["Si", 0.5052, 0.4977, 0.999], ["Si", 0.6686, 0.8332, 0.9993], ["Si", 0.4958, 0.9972, 0.9985], ["Si", 0.6692, 0.3272, 0.9966], ["Si", 0.8343, 0.6645, 0.0003], ["Si", 0.8373, 0.1673, 0.9994], ["C", 0.1693, 0.6645, 0.0141], ["C", 0.3335, 0.998, 0.0143], ["C", 0.1647, 0.1631, 0.0137], ["C", 0.3376, 0.4981, 0.0139], ["C", 0.5001, 0.8325, 0.0126], ["C", 0.5026, 0.329, 0.0119], ["C", 0.6688, 0.6659, 0.0134], ["C", 0.8349, 0.9998, 0.0132], ["C", 0.6663, 0.1626, 0.0119], ["C", 0.8328, 0.4962, 0.0125], ["C", 0.9985, 0.832, 0.0139], ["C", 0.0002, 0.3324, 0.0148], ["Si", 0.1674, 0.6661, 0.0551], ["Si", 0.3341, 0.0001, 0.0549], ["Si", 0.166, 0.1656, 0.0547], ["Si", 0.3346, 0.5, 0.0548], ["Si", 0.5002, 0.8336, 0.0542], ["Si", 0.501, 0.3326, 0.0538], ["Si", 0.667, 0.6666, 0.0545], ["Si", 0.8338, 0.0002, 0.0544], ["Si", 0.6663, 0.166, 0.0539], ["Si", 0.8323, 0.4987, 0.0543], ["Si", 0.9992, 0.8335, 0.055], ["Si", 0.9996, 0.333, 0.0552], ["C", 0.1667, 0.5, 0.0683], ["C", 0.3333, 0.8333, 0.0683], ["C", 0.1667, 1.0, 0.0683], ["C", 0.3333, 0.3333, 0.0683], ["C", 0.5, 0.6667, 0.0683], ["C", 0.5, 0.1667, 0.0683], ["C", 0.6667, 0.5, 0.0683], ["C", 0.8333, 0.8333, 0.0683], ["C", 0.6667, 1.0, 0.0683], ["C", 0.8333, 0.3333, 0.0683], ["C", 0.0, 0.6667, 0.0683], ["C", 0.0, 0.1667, 0.0683], ["Si", 0.1667, 0.5, 0.1094], ["Si", 0.3333, 0.8333, 0.1094], ["Si", 0.1667, 1.0, 0.1094], ["Si", 0.3333, 0.3333, 0.1094], ["Si", 0.5, 0.6667, 0.1094], ["Si", 0.5, 0.1667, 0.1094], ["Si", 0.6667, 0.5, 0.1094], ["Si", 0.8333, 0.8333, 0.1094], ["Si", 0.6667, 1.0, 0.1094], ["Si", 0.8333, 0.3333, 0.1094], ["Si", 0.0, 0.6667, 0.1094], ["Si", 0.0, 0.1667, 0.1094], ["C", 0.1667, 0.6667, 0.1232], ["C", 0.3333, 0.0, 0.1232], ["C", 0.1667, 0.1667, 0.1232], ["C", 0.3333, 0.5, 0.1232], ["C", 0.5, 0.8333, 0.1232], ["C", 0.5, 0.3333, 0.1232], ["C", 0.6667, 0.6667, 0.1232], ["C", 0.8333, 0.0, 0.1232], ["C", 0.6667, 0.1667, 0.1232], ["C", 0.8333, 0.5, 0.1232], ["C", 0.0, 0.8333, 0.1232], ["C", 0.0, 0.3333, 0.1232], ["Si", 0.1667, 0.6667, 0.1642], ["Si", 0.3333, 0.0, 0.1642], ["Si", 0.1667, 0.1667, 0.1642], ["Si", 0.3333, 0.5, 0.1642], ["Si", 0.5, 0.8333, 0.1642], ["Si", 0.5, 0.3333, 0.1642], ["Si", 0.6667, 0.6667, 0.1642], ["Si", 0.8333, 0.0, 0.1642], ["Si", 0.6667, 0.1667, 0.1642], ["Si", 0.8333, 0.5, 0.1642], ["Si", 0.0, 0.8333, 0.1642], ["Si", 0.0, 0.3333, 0.1642], ["C", 1.0, 0.5, 0.1777], ["C", 0.1667, 0.8333, 0.1777], ["C", 0.0, 0.0, 0.1777], ["C", 0.1667, 0.3333, 0.1777], ["C", 0.3333, 0.6667, 0.1777], ["C", 0.3333, 0.1667, 0.1777], ["C", 0.5, 0.5, 0.1777], ["C", 0.6667, 0.8333, 0.1777], ["C", 0.5, 1.0, 0.1777], ["C", 0.6667, 0.3333, 0.1777], ["C", 0.8333, 0.6667, 0.1777], ["C", 0.8333, 0.1667, 0.1777], ["Si", 1.0, 0.5, 0.2189], ["Si", 0.1667, 0.8333, 0.2189], ["Si", 0.0, 0.0, 0.2189], ["Si", 0.1667, 0.3333, 0.2189], ["Si", 0.3333, 0.6667, 0.2189], ["Si", 0.3333, 0.1667, 0.2189], ["Si", 0.5, 0.5, 0.2189], ["Si", 0.6667, 0.8333, 0.2189], ["Si", 0.5, 1.0, 0.2189], ["Si", 0.6667, 0.3333, 0.2189], ["Si", 0.8333, 0.6667, 0.2189], ["Si", 0.8333, 0.1667, 0.2189], ["C", 0.1667, 0.6667, 0.2326], ["C", 0.3333, 0.0, 0.2326], ["C", 0.1667, 0.1667, 0.2326], ["C", 0.3333, 0.5, 0.2326], ["C", 0.5, 0.8333, 0.2326], ["C", 0.5, 0.3333, 0.2326], ["C", 0.6667, 0.6667, 0.2326], ["C", 0.8333, 0.0, 0.2326], ["C", 0.6667, 0.1667, 0.2326], ["C", 0.8333, 0.5, 0.2326], ["C", 0.0, 0.8333, 0.2326], ["C", 0.0, 0.3333, 0.2326], ["H", 0.1667, 0.6667, 0.2559], ["H", 0.3333, 0.0, 0.2559], ["H", 0.1667, 0.1667, 0.2559], ["H", 0.3333, 0.5, 0.2559], ["H", 0.5, 0.8333, 0.2559], ["H", 0.5, 0.3333, 0.2559], ["H", 0.6667, 0.6667, 0.2559], ["H", 0.8333, 0.0, 0.2559], ["H", 0.6667, 0.1667, 0.2559], ["H", 0.8333, 0.5, 0.2559], ["H", 0.0, 0.8333, 0.2559], ["H", 0.0, 0.3333, 0.2559], ["O", 0.9503, 0.2634, 0.9119], ["Mg", 0.034, 0.1838, 0.9421], ["Mg", 0.1811, 0.1909, 0.6557], ["N", 0.6698, 0.8357, 0.9621], ["N", 0.845, 0.8694, 0.6847], ["O", 0.988, 0.9931, 0.9623], ["O", 0.1746, 0.3008, 0.8506], ["O", 0.0826, 0.482, 0.7482], ["O", 0.8166, 0.5507, 0.7394], ["O", 0.5168, 0.7038, 0.6757], ["O", 0.0119, 0.5062, 0.9653], ["Mg", 0.9875, 0.835, 0.6556], ["Mg", 0.0233, 0.2875, 0.8238], ["N", 0.3905, 0.2718, 0.7396], ["Mg", 0.3428, 0.5144, 0.6535], ["O", 0.4063, 0.1283, 0.9137], ["O", 0.5056, 0.0515, 0.7787], ["Ga", 0.486, 0.3431, 0.7039], ["O", 0.1561, 0.827, 0.9673], ["Mg", 0.5902, 0.7294, 0.81], ["Ga", 0.5276, 0.6845, 0.7507], ["O", 0.4962, 0.9964, 0.6324], ["N", 0.9012, 0.3508, 0.8551], ["Mg", 0.8375, 0.5081, 0.6579], ["O", 0.7665, 0.0191, 0.8644], ["Mg", 0.1398, 0.3695, 0.8877], ["O", 0.5135, 0.497, 0.9636], ["Ga", 0.9827, 0.5267, 0.8771], ["Ga", 0.2888, 0.9814, 0.9436], ["Ga", 0.3909, 0.2923, 0.8981], ["O", 0.6541, 0.5244, 0.6861], ["Mg", 0.354, 0.6849, 0.7033], ["Ga", 0.9856, 0.0292, 0.7083], ["O", 0.227, 0.9128, 0.7447], ["O", 0.2509, 0.3224, 0.9142], ["Ga", 0.91, 0.9599, 0.7809], ["Mg", 0.6635, 0.8607, 0.7049], ["Mg", 0.6783, 0.4994, 0.9376], ["O", 0.4208, 0.2977, 0.8016], ["O", 0.3768, 0.8713, 0.8612], ["Mg", 0.4955, 0.3315, 0.6487], ["Mg", 0.4679, 0.1021, 0.8683], ["O", 0.8446, 0.1753, 0.6331], ["O", 0.0069, 0.5111, 0.6329], ["O", 0.3679, 0.5221, 0.7345], ["Mg", 0.9487, 0.4975, 0.7177], ["O", 0.9211, 0.7861, 0.7882], ["N", 0.0356, 0.0773, 0.7498], ["Ga", 0.8889, 0.963, 0.8487], ["O", 0.7137, 0.7491, 0.7356], ["Mg", 0.2142, 0.3792, 0.7059], ["N", 0.2171, 0.3922, 0.7906], ["Ga", 0.8213, 0.8267, 0.9448], ["N", 0.3231, 0.1578, 0.6333], ["O", 0.5807, 0.5717, 0.7807], ["Mg", 0.6791, 0.0705, 0.7953], ["Ga", 0.5713, 0.1579, 0.9353], ["O", 0.6306, 0.1166, 0.8979], ["O", 0.3462, 0.6875, 0.6314], ["Mg", 0.0251, 0.8359, 0.8872], ["O", 0.0567, 0.0125, 0.8695], ["O", 0.1622, 0.5599, 0.8946], ["O", 0.675, 0.3386, 0.6328], ["Mg", 0.0099, 0.3547, 0.6605], ["O", 0.4263, 0.7119, 0.7831], ["Ga", 0.8088, 0.6773, 0.7095], ["O", 0.196, 0.5248, 0.6813], ["Ga", 0.2171, 0.5716, 0.7809], ["N", 0.7556, 0.4931, 0.8108], ["O", 0.5057, 0.5134, 0.631], ["O", 0.8322, 0.7664, 0.9085], ["N", 0.4742, 0.9847, 0.9594], ["O", 0.2424, 0.0165, 0.815], ["Mg", 0.1327, 0.8711, 0.7831], ["O", 0.6726, 0.0061, 0.6759], ["Ga", 0.5027, 0.8257, 0.9477], ["O", 0.6689, 0.8358, 0.6299], ["O", 0.8891, 0.5038, 0.9141], ["Mg", 0.5725, 0.9172, 0.8795], ["Ga", 0.7683, 0.5917, 0.7734], ["Mg", 0.8968, 0.6926, 0.828], ["Ga", 0.2092, 0.7364, 0.8342], ["Ga", 0.3088, 0.4673, 0.8291], ["O", 0.3079, 0.8354, 0.6845], ["N", 0.5006, 0.5637, 0.8414], ["O", 0.4974, 0.8248, 0.7305], ["O", 0.8399, 0.669, 0.9635], ["O", 0.3128, 0.1411, 0.9649], ["N", 0.0238, 0.1895, 0.6851], ["Mg", 0.3528, 0.0224, 0.6592], ["Ga", 0.2303, 0.0933, 0.7362], ["O", 0.8566, 0.3677, 0.6839], ["O", 0.8591, 0.1861, 0.9639], ["O", 0.5656, 0.46, 0.9023], ["N", 0.9874, 0.6865, 0.692], ["O", 0.7278, 0.918, 0.7928], ["Mg", 0.3943, 0.869, 0.7609], ["Ga", 0.7839, 0.3395, 0.8222], ["Mg", 0.1701, 0.6746, 0.6558], ["O", 0.1623, 0.8366, 0.6337], ["O", 0.459, 0.7808, 0.909], ["O", 0.1782, 0.8328, 0.914], ["Ga", 0.5667, 0.4601, 0.8189], ["Ga", 0.5274, 0.8572, 0.6512], ["Ga", 0.8153, 0.1987, 0.8813], ["O", 0.2011, 0.741, 0.793], ["O", 0.1669, 0.3373, 0.967], ["Ga", 0.1592, 0.8364, 0.7063], ["O", 0.5101, 0.2084, 0.6822], ["O", 0.5954, 0.1703, 0.8308], ["O", 0.3512, 0.3597, 0.6791], ["Ga", 0.8608, 0.0404, 0.6599], ["O", 0.3447, 0.6554, 0.964], ["O", 0.1682, 0.0177, 0.6971], ["Ga", 0.3641, 0.3857, 0.7669], ["Mg", 0.0233, 0.2861, 0.7637], ["Mg", 0.0222, 0.6676, 0.9417], ["O", 0.2009, 0.5602, 0.8308], ["Mg", 0.6832, 0.1994, 0.6672], ["Ga", 0.6664, 0.6707, 0.655], ["Mg", 0.3363, 0.472, 0.9454], ["O", 0.3697, 0.2099, 0.8617], ["O", 0.1711, 0.3491, 0.6318], ["O", 0.999, 0.0744, 0.8166], ["N", 0.8203, 0.6673, 0.6347], ["Ga", 0.1936, 0.1302, 0.841], ["Ga", 0.4389, 0.1348, 0.8036], ["Ga", 0.8784, 0.3545, 0.9415], ["Mg", 0.6507, 0.6317, 0.8773], ["N", 0.0453, 0.7042, 0.8569], ["Ga", 0.2803, 0.7545, 0.8946], ["N", 0.688, 0.3266, 0.9576], ["O", 0.7804, 0.7668, 0.8458], ["O", 0.9986, 0.0123, 0.633], ["O", 0.866, 0.2549, 0.7958]]}, "structure_after_r2scan": {"lattice_angstrom": [[9.228, 5.328, 0.0], [-9.228, 5.328, 0.0], [0.0, 0.0, 46.01]], "sites_fractional": [["Si", 0.0004, 0.5036, 0.5964], ["Si", 0.1654, 0.8371, 0.597], ["Si", 0.0001, 0.0045, 0.5961], ["Si", 0.1663, 0.337, 0.5958], ["Si", 0.335, 0.6726, 0.5948], ["Si", 0.3289, 0.1649, 0.5971], ["Si", 0.5013, 0.5041, 0.5944], ["Si", 0.6683, 0.836, 0.5936], ["Si", 0.4981, 0.0026, 0.5955], ["Si", 0.6689, 0.3362, 0.5965], ["Si", 0.8298, 0.6681, 0.5975], ["Si", 0.8346, 0.1699, 0.5965], ["C", 0.1667, 0.6702, 0.5827], ["C", 0.332, 0.0002, 0.5821], ["C", 0.1652, 0.1699, 0.5821], ["C", 0.3336, 0.5039, 0.5821], ["C", 0.5014, 0.8375, 0.5816], ["C", 0.5004, 0.3351, 0.5827], ["C", 0.6668, 0.6693, 0.5813], ["C", 0.8342, 0.0038, 0.5821], ["C", 0.667, 0.1685, 0.5829], ["C", 0.8342, 0.5031, 0.5827], ["C", 0.9989, 0.8359, 0.5832], ["C", 0.9995, 0.3365, 0.5825], ["Si", 0.1664, 0.6674, 0.5413], ["Si", 0.3328, 0.9997, 0.5412], ["Si", 0.1663, 0.167, 0.5412], ["Si", 0.3331, 0.5003, 0.5409], ["Si", 0.4999, 0.8341, 0.5406], ["Si", 0.5001, 0.3333, 0.5414], ["Si", 0.6671, 0.6668, 0.5406], ["Si", 0.834, 0.0011, 0.5409], ["Si", 0.6667, 0.1671, 0.5413], ["Si", 0.8335, 0.5006, 0.5415], ["Si", 1.0, 0.8337, 0.5416], ["Si", 0.9996, 0.3337, 0.5413], ["C", 0.1667, 0.5, 0.5273], ["C", 0.3333, 0.8333, 0.5273], ["C", 0.1667, 1.0, 0.5273], ["C", 0.3333, 0.3333, 0.5273], ["C", 0.5, 0.6667, 0.5273], ["C", 0.5, 0.1667, 0.5273], ["C", 0.6667, 0.5, 0.5273], ["C", 0.8333, 0.8333, 0.5273], ["C", 0.6667, 1.0, 0.5273], ["C", 0.8333, 0.3333, 0.5273], ["C", 0.0, 0.6667, 0.5273], ["C", 0.0, 0.1667, 0.5273], ["Si", 0.1667, 0.5, 0.4862], ["Si", 0.3333, 0.8333, 0.4862], ["Si", 0.1667, 1.0, 0.4862], ["Si", 0.3333, 0.3333, 0.4862], ["Si", 0.5, 0.6667, 0.4862], ["Si", 0.5, 0.1667, 0.4862], ["Si", 0.6667, 0.5, 0.4862], ["Si", 0.8333, 0.8333, 0.4862], ["Si", 0.6667, 1.0, 0.4862], ["Si", 0.8333, 0.3333, 0.4862], ["Si", 0.0, 0.6667, 0.4862], ["Si", 0.0, 0.1667, 0.4862], ["C", 0.1667, 0.6667, 0.4725], ["C", 0.3333, 0.0, 0.4725], ["C", 0.1667, 0.1667, 0.4725], ["C", 0.3333, 0.5, 0.4725], ["C", 0.5, 0.8333, 0.4725], ["C", 0.5, 0.3333, 0.4725], ["C", 0.6667, 0.6667, 0.4725], ["C", 0.8333, 0.0, 0.4725], ["C", 0.6667, 0.1667, 0.4725], ["C", 0.8333, 0.5, 0.4725], ["C", 0.0, 0.8333, 0.4725], ["C", 0.0, 0.3333, 0.4725], ["Si", 0.1667, 0.6667, 0.4314], ["Si", 0.3333, 0.0, 0.4314], ["Si", 0.1667, 0.1667, 0.4314], ["Si", 0.3333, 0.5, 0.4314], ["Si", 0.5, 0.8333, 0.4314], ["Si", 0.5, 0.3333, 0.4314], ["Si", 0.6667, 0.6667, 0.4314], ["Si", 0.8333, 0.0, 0.4314], ["Si", 0.6667, 0.1667, 0.4314], ["Si", 0.8333, 0.5, 0.4314], ["Si", 0.0, 0.8333, 0.4314], ["Si", 0.0, 0.3333, 0.4314], ["C", 1.0, 0.5, 0.4179], ["C", 0.1667, 0.8333, 0.4179], ["C", 0.0, 0.0, 0.4179], ["C", 0.1667, 0.3333, 0.4179], ["C", 0.3333, 0.6667, 0.4179], ["C", 0.3333, 0.1667, 0.4179], ["C", 0.5, 0.5, 0.4179], ["C", 0.6667, 0.8333, 0.4179], ["C", 0.5, 1.0, 0.4179], ["C", 0.6667, 0.3333, 0.4179], ["C", 0.8333, 0.6667, 0.4179], ["C", 0.8333, 0.1667, 0.4179], ["Si", 1.0, 0.5, 0.3767], ["Si", 0.1667, 0.8333, 0.3767], ["Si", 0.0, 0.0, 0.3767], ["Si", 0.1667, 0.3333, 0.3767], ["Si", 0.3333, 0.6667, 0.3767], ["Si", 0.3333, 0.1667, 0.3767], ["Si", 0.5, 0.5, 0.3767], ["Si", 0.6667, 0.8333, 0.3767], ["Si", 0.5, 1.0, 0.3767], ["Si", 0.6667, 0.3333, 0.3767], ["Si", 0.8333, 0.6667, 0.3767], ["Si", 0.8333, 0.1667, 0.3767], ["C", 0.1667, 0.6667, 0.363], ["C", 0.3333, 0.0, 0.363], ["C", 0.1667, 0.1667, 0.363], ["C", 0.3333, 0.5, 0.363], ["C", 0.5, 0.8333, 0.363], ["C", 0.5, 0.3333, 0.363], ["C", 0.6667, 0.6667, 0.363], ["C", 0.8333, 0.0, 0.363], ["C", 0.6667, 0.1667, 0.363], ["C", 0.8333, 0.5, 0.363], ["C", 0.0, 0.8333, 0.363], ["C", 0.0, 0.3333, 0.363], ["H", 0.1667, 0.6667, 0.3398], ["H", 0.3333, 0.0, 0.3398], ["H", 0.1667, 0.1667, 0.3398], ["H", 0.3333, 0.5, 0.3398], ["H", 0.5, 0.8333, 0.3398], ["H", 0.5, 0.3333, 0.3398], ["H", 0.6667, 0.6667, 0.3398], ["H", 0.8333, 0.0, 0.3398], ["H", 0.6667, 0.1667, 0.3398], ["H", 0.8333, 0.5, 0.3398], ["H", 0.0, 0.8333, 0.3398], ["H", 0.0, 0.3333, 0.3398], ["Si", 0.003, 0.4977, 0.0011], ["Si", 0.1646, 0.8298, 0.0023], ["Si", 0.9982, 0.9966, 0.9992], ["Si", 0.1659, 0.3315, 0.0015], ["Si", 0.3331, 0.6605, 1.0], ["Si", 0.3283, 0.1605, 0.9994], ["Si", 0.5036, 0.4965, 0.9988], ["Si", 0.6676, 0.8322, 0.999], ["Si", 0.4945, 0.9959, 0.9986], ["Si", 0.668, 0.326, 0.9966], ["Si", 0.8333, 0.6633, 0.0003], ["Si", 0.8363, 0.1662, 0.9995], ["C", 0.1683, 0.6639, 0.0141], ["C", 0.3322, 0.9971, 0.0141], ["C", 0.1639, 0.1625, 0.0135], ["C", 0.3362, 0.4971, 0.0137], ["C", 0.4991, 0.8313, 0.0125], ["C", 0.5011, 0.3281, 0.0117], ["C", 0.6677, 0.6649, 0.0132], ["C", 0.8338, 0.9986, 0.0131], ["C", 0.6653, 0.1615, 0.0119], ["C", 0.8321, 0.4954, 0.0124], ["C", 0.9976, 0.8307, 0.0139], ["C", 0.9995, 0.3316, 0.0147], ["Si", 0.1673, 0.6659, 0.055], ["Si", 0.3337, 0.9999, 0.0548], ["Si", 0.1657, 0.1654, 0.0546], ["Si", 0.3343, 0.4997, 0.0547], ["Si", 0.5, 0.8333, 0.0542], ["Si", 0.5006, 0.3323, 0.0538], ["Si", 0.6668, 0.6664, 0.0544], ["Si", 0.8336, 1.0, 0.0544], ["Si", 0.666, 0.1657, 0.0539], ["Si", 0.8321, 0.4985, 0.0543], ["Si", 0.999, 0.8333, 0.0549], ["Si", 0.9996, 0.3329, 0.0551], ["C", 0.1667, 0.5, 0.0683], ["C", 0.3333, 0.8333, 0.0683], ["C", 0.1667, 1.0, 0.0683], ["C", 0.3333, 0.3333, 0.0683], ["C", 0.5, 0.6667, 0.0683], ["C", 0.5, 0.1667, 0.0683], ["C", 0.6667, 0.5, 0.0683], ["C", 0.8333, 0.8333, 0.0683], ["C", 0.6667, 1.0, 0.0683], ["C", 0.8333, 0.3333, 0.0683], ["C", 0.0, 0.6667, 0.0683], ["C", 0.0, 0.1667, 0.0683], ["Si", 0.1667, 0.5, 0.1094], ["Si", 0.3333, 0.8333, 0.1094], ["Si", 0.1667, 1.0, 0.1094], ["Si", 0.3333, 0.3333, 0.1094], ["Si", 0.5, 0.6667, 0.1094], ["Si", 0.5, 0.1667, 0.1094], ["Si", 0.6667, 0.5, 0.1094], ["Si", 0.8333, 0.8333, 0.1094], ["Si", 0.6667, 1.0, 0.1094], ["Si", 0.8333, 0.3333, 0.1094], ["Si", 0.0, 0.6667, 0.1094], ["Si", 0.0, 0.1667, 0.1094], ["C", 0.1667, 0.6667, 0.1232], ["C", 0.3333, 0.0, 0.1232], ["C", 0.1667, 0.1667, 0.1232], ["C", 0.3333, 0.5, 0.1232], ["C", 0.5, 0.8333, 0.1232], ["C", 0.5, 0.3333, 0.1232], ["C", 0.6667, 0.6667, 0.1232], ["C", 0.8333, 0.0, 0.1232], ["C", 0.6667, 0.1667, 0.1232], ["C", 0.8333, 0.5, 0.1232], ["C", 0.0, 0.8333, 0.1232], ["C", 0.0, 0.3333, 0.1232], ["Si", 0.1667, 0.6667, 0.1642], ["Si", 0.3333, 0.0, 0.1642], ["Si", 0.1667, 0.1667, 0.1642], ["Si", 0.3333, 0.5, 0.1642], ["Si", 0.5, 0.8333, 0.1642], ["Si", 0.5, 0.3333, 0.1642], ["Si", 0.6667, 0.6667, 0.1642], ["Si", 0.8333, 0.0, 0.1642], ["Si", 0.6667, 0.1667, 0.1642], ["Si", 0.8333, 0.5, 0.1642], ["Si", 0.0, 0.8333, 0.1642], ["Si", 0.0, 0.3333, 0.1642], ["C", 1.0, 0.5, 0.1777], ["C", 0.1667, 0.8333, 0.1777], ["C", 0.0, 0.0, 0.1777], ["C", 0.1667, 0.3333, 0.1777], ["C", 0.3333, 0.6667, 0.1777], ["C", 0.3333, 0.1667, 0.1777], ["C", 0.5, 0.5, 0.1777], ["C", 0.6667, 0.8333, 0.1777], ["C", 0.5, 1.0, 0.1777], ["C", 0.6667, 0.3333, 0.1777], ["C", 0.8333, 0.6667, 0.1777], ["C", 0.8333, 0.1667, 0.1777], ["Si", 1.0, 0.5, 0.2189], ["Si", 0.1667, 0.8333, 0.2189], ["Si", 0.0, 0.0, 0.2189], ["Si", 0.1667, 0.3333, 0.2189], ["Si", 0.3333, 0.6667, 0.2189], ["Si", 0.3333, 0.1667, 0.2189], ["Si", 0.5, 0.5, 0.2189], ["Si", 0.6667, 0.8333, 0.2189], ["Si", 0.5, 1.0, 0.2189], ["Si", 0.6667, 0.3333, 0.2189], ["Si", 0.8333, 0.6667, 0.2189], ["Si", 0.8333, 0.1667, 0.2189], ["C", 0.1667, 0.6667, 0.2326], ["C", 0.3333, 0.0, 0.2326], ["C", 0.1667, 0.1667, 0.2326], ["C", 0.3333, 0.5, 0.2326], ["C", 0.5, 0.8333, 0.2326], ["C", 0.5, 0.3333, 0.2326], ["C", 0.6667, 0.6667, 0.2326], ["C", 0.8333, 0.0, 0.2326], ["C", 0.6667, 0.1667, 0.2326], ["C", 0.8333, 0.5, 0.2326], ["C", 0.0, 0.8333, 0.2326], ["C", 0.0, 0.3333, 0.2326], ["H", 0.1667, 0.6667, 0.2559], ["H", 0.3333, 0.0, 0.2559], ["H", 0.1667, 0.1667, 0.2559], ["H", 0.3333, 0.5, 0.2559], ["H", 0.5, 0.8333, 0.2559], ["H", 0.5, 0.3333, 0.2559], ["H", 0.6667, 0.6667, 0.2559], ["H", 0.8333, 0.0, 0.2559], ["H", 0.6667, 0.1667, 0.2559], ["H", 0.8333, 0.5, 0.2559], ["H", 0.0, 0.8333, 0.2559], ["H", 0.0, 0.3333, 0.2559], ["O", 0.9494, 0.2596, 0.9119], ["Mg", 0.0279, 0.1802, 0.9429], ["Mg", 0.1778, 0.1881, 0.6549], ["N", 0.6679, 0.8344, 0.9615], ["N", 0.8388, 0.863, 0.6841], ["O", 0.9858, 0.9901, 0.9621], ["O", 0.1683, 0.2923, 0.8506], ["O", 0.0766, 0.476, 0.7489], ["O", 0.8069, 0.5415, 0.7391], ["O", 0.5126, 0.7007, 0.6754], ["O", 0.0111, 0.5043, 0.9652], ["Mg", 0.9854, 0.8333, 0.655], ["Mg", 0.0166, 0.2792, 0.8241], ["N", 0.3838, 0.2658, 0.7389], ["Mg", 0.3409, 0.5119, 0.6532], ["O", 0.4056, 0.1252, 0.9133], ["O", 0.5016, 0.0448, 0.779], ["Ga", 0.4817, 0.3378, 0.7035], ["O", 0.1544, 0.825, 0.967], ["Mg", 0.5872, 0.7218, 0.8101], ["Ga", 0.523, 0.6801, 0.7508], ["O", 0.4942, 0.9937, 0.6321], ["N", 0.897, 0.3437, 0.8552], ["Mg", 0.8348, 0.5045, 0.6572], ["O", 0.7638, 0.0132, 0.8644], ["Mg", 0.1383, 0.3641, 0.8879], ["O", 0.511, 0.4956, 0.9632], ["Ga", 0.9796, 0.5204, 0.877], ["Ga", 0.2886, 0.9784, 0.9439], ["Ga", 0.3912, 0.2893, 0.898], ["O", 0.6495, 0.5202, 0.6857], ["Mg", 0.3502, 0.6808, 0.703], ["Ga", 0.98, 0.0236, 0.7075], ["O", 0.2212, 0.9065, 0.7447], ["O", 0.255, 0.3243, 0.9137], ["Ga", 0.9044, 0.9519, 0.7805], ["Mg", 0.6583, 0.8563, 0.7047], ["Mg", 0.6738, 0.4958, 0.9381], ["O", 0.4207, 0.2907, 0.801], ["O", 0.3717, 0.8648, 0.8608], ["Mg", 0.4937, 0.3299, 0.6484], ["Mg", 0.4638, 0.0968, 0.8691], ["O", 0.8417, 0.1729, 0.6327], ["O", 0.0051, 0.5088, 0.6325], ["O", 0.3632, 0.517, 0.7346], ["Mg", 0.9422, 0.4913, 0.7175], ["O", 0.9159, 0.778, 0.7878], ["N", 0.0286, 0.07, 0.7492], ["Ga", 0.8849, 0.9557, 0.8487], ["O", 0.7074, 0.7446, 0.7351], ["Mg", 0.2092, 0.3735, 0.7053], ["N", 0.2149, 0.3843, 0.7903], ["Ga", 0.8191, 0.8232, 0.9448], ["N", 0.3214, 0.1566, 0.6329], ["O", 0.5767, 0.5647, 0.7805], ["Mg", 0.6745, 0.0628, 0.7956], ["Ga", 0.5702, 0.1548, 0.9355], ["O", 0.6278, 0.1106, 0.898], ["O", 0.3447, 0.6854, 0.6312], ["Mg", 0.0216, 0.8282, 0.8873], ["O", 0.0525, 0.0034, 0.8692], ["O", 0.162, 0.5557, 0.893], ["O", 0.6725, 0.3364, 0.6324], ["Mg", 0.006, 0.3506, 0.6598], ["O", 0.4222, 0.7053, 0.7833], ["Ga", 0.8029, 0.6715, 0.7092], ["O", 0.1929, 0.5208, 0.681], ["Ga", 0.2138, 0.5645, 0.7813], ["N", 0.7503, 0.485, 0.8111], ["O", 0.5041, 0.5122, 0.6308], ["O", 0.8278, 0.764, 0.908], ["N", 0.4723, 0.9825, 0.9592], ["O", 0.2372, 0.0111, 0.8148], ["Mg", 0.128, 0.8651, 0.7831], ["O", 0.669, 0.0024, 0.6758], ["Ga", 0.5004, 0.8238, 0.9477], ["O", 0.6685, 0.8364, 0.6299], ["O", 0.8901, 0.5013, 0.9141], ["Mg", 0.5684, 0.9127, 0.8788], ["Ga", 0.7627, 0.5821, 0.7735], ["Mg", 0.8906, 0.6853, 0.8278], ["Ga", 0.2025, 0.7276, 0.8341], ["Ga", 0.3026, 0.4585, 0.829], ["O", 0.3029, 0.8308, 0.6841], ["N", 0.4942, 0.5555, 0.8414], ["O", 0.4914, 0.8194, 0.7305], ["O", 0.8379, 0.6666, 0.9633], ["O", 0.3117, 0.1392, 0.9644], ["N", 0.0193, 0.1842, 0.6843], ["Mg", 0.3492, 0.0187, 0.6582], ["Ga", 0.2235, 0.0867, 0.7362], ["O", 0.8531, 0.3639, 0.6833], ["O", 0.8566, 0.1841, 0.9639], ["O", 0.5686, 0.4547, 0.9015], ["N", 0.9813, 0.6821, 0.692], ["O", 0.7211, 0.9094, 0.7919], ["Mg", 0.3887, 0.8632, 0.761], ["Ga", 0.7786, 0.3317, 0.8227], ["Mg", 0.1696, 0.6716, 0.6549], ["O", 0.1601, 0.834, 0.6333], ["O", 0.4568, 0.7786, 0.9089], ["O", 0.1774, 0.8291, 0.9137], ["Ga", 0.5613, 0.4522, 0.8192], ["Ga", 0.5245, 0.8542, 0.6509], ["Ga", 0.8128, 0.1925, 0.8817], ["O", 0.1984, 0.7374, 0.7931], ["O", 0.1649, 0.3353, 0.9666], ["Ga", 0.1543, 0.8311, 0.7061], ["O", 0.5061, 0.2041, 0.6817], ["O", 0.5904, 0.1617, 0.8314], ["O", 0.3475, 0.3563, 0.6789], ["Ga", 0.8556, 0.0356, 0.659], ["O", 0.3424, 0.6545, 0.9638], ["O", 0.1624, 0.0121, 0.6971], ["Ga", 0.3627, 0.3803, 0.7667], ["Mg", 0.0213, 0.2794, 0.7642], ["Mg", 0.0201, 0.6649, 0.942], ["O", 0.1933, 0.5511, 0.8293], ["Mg", 0.6796, 0.1958, 0.6666], ["Ga", 0.665, 0.6688, 0.6545], ["Mg", 0.3338, 0.4708, 0.9454], ["O", 0.3663, 0.2051, 0.8615], ["O", 0.1692, 0.3475, 0.6315], ["O", 0.9928, 0.0661, 0.8164], ["N", 0.8183, 0.6651, 0.6345], ["Ga", 0.1891, 0.1233, 0.8411], ["Ga", 0.4347, 0.1266, 0.8041], ["Ga", 0.8761, 0.3526, 0.942], ["Mg", 0.647, 0.6268, 0.877], ["N", 0.0387, 0.6965, 0.8564], ["Ga", 0.2782, 0.7498, 0.8947], ["N", 0.6862, 0.3242, 0.9574], ["O", 0.7731, 0.7602, 0.8447], ["O", 0.9953, 0.0093, 0.6325], ["O", 0.8606, 0.2473, 0.7959]]}, "definitions": "The barrier for holes is the channel's valence edge less the insulator's, and that for electrons is the insulator's conduction edge less the channel's. By our own rule, the glass's valence edge passes over one filled level for every 20 anions, which in oxides usually puts it 0.2 to 0.7 eV under the highest, and with nitrogen can put it further. Its conduction edge passes over up to as many empty levels that are spread over fewer than ten atoms.", "run_times": ["r²SCAN and HSE06 on the channel's crystal (8 atoms): 8 s on 16 vCPUs (Intel Xeon).", "melt, quench and vibrations of the glass with PET-MAD, 6 runs (128 atoms): 1,529 to 3,275 s each on 4 vCPUs (AMD EPYC, Intel Xeon).", "r²SCAN relaxation of the glass in the DFT code, 6 runs (128 atoms): 129 to 700 s each on 16 vCPUs (AMD EPYC, Intel Xeon).", "levels of the glass in the DFT code, once with HSE06 and twice with dielectric-dependent PBE0, 6 runs (128 atoms): 369 to 1,504 s each on 16 vCPUs (AMD EPYC, Intel Xeon).", "melt and quench of the insulator on the channel with PET-MAD, 10 runs (303 atoms): 773 to 2,758 s each on 16 vCPUs (AMD EPYC, Intel Xeon).", "r²SCAN relaxation of the stack in the DFT code, 10 runs (399 atoms): 201 to 541 s each on 16 vCPUs (AMD EPYC, Intel Xeon)."]}